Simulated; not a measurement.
{"material": "amorphous SiO₂/largely crystalline HfO₂ with an oxide layer of 75% Zr and 25% Na", "family": "dipole layers between amorphous silica and largely crystalline hafnia", "design": {"dopant": "Zr", "codopant": "Na", "share": 25}, "added_cations_1e14_per_cm2": {"Na": 1.81, "Zr": 5.44}, "method": "Learned potentials made this structure. NEP89 quenched the two films, and PET-MAD relaxed them, and then, with every mass set to 25 u, melted the middle of the stack at 5000 K, held it at 3200 K for 4.5 ps, cooled it to 1400 K in 9 ps and then to 100 K, and relaxed it. r²SCAN at 500 eV (PAW, Γ point, dipole correction) then relaxed it for up to 12 steps, towards 0.12 eV/Å. Atoms tagged 0 stayed where the potentials put them, and those tagged 2 moved as one body. The undoped stacks' and crystalline oxides' values were calculated beforehand in the DFT code, with the same PAW files. A threshold shift is the vacuum step of a blank, which is the same stack with a layer of HfO₂, less this stack's.", "check_against_measurements": "This method missed its check: for six elements, differences between mean shifts were 0.32 V off, where 0.25 was allowed and predicting no change gives 0.44. That supports a large change's direction, and not its size. The other quantities are unchecked. No measured shift was compared for Na. No measured shift was compared for Zr.", "limits": "There is no silicon channel, gate metal or fixed charge, and the layer was put at the interface by hand. The potentials have no explicit long-range electrostatics. PET-MAD's energies favour large dipoles more than r²SCAN's do, so it probably exaggerates differences between layers. The slab's free faces can set its gap. The melt's height is fixed by an assumed volume for each oxide, which the added thickness mostly repeats.", "note": "This is one small glass. Its step scatters from glass to glass by 0.6 to 1.2 V, depending on the layer, so only the mean of many is a prediction. A state's shares are as the DFT code divides it among the atoms, and another division would give other shares.", "zero_of_the_shifts": "The blank only adds HfO₂ to HfO₂, which should shift nothing, yet its vacuum step lies 0.26 ± 0.05 V from that of the stack with no layer, for an unknown cause. So the zero of these shifts is unsure by about that much, and those from the blank were mostly more negative than the measured ones.", "threshold_shift_of_all_cells_V": {"mean": -0.462, "standard_error": 0.076, "cells": 128, "mean_from_the_stack_with_no_layer": -0.198}, "r2SCAN": {"vacuum_step_hafnia_less_silica_eV": -0.452, "slab_gap_eV": 3.407, "highest_filled_state_shares": {"Si": 0.0, "O": 0.96, "Hf": 0.04, "Zr": 0.0, "Na": 0.0}, "lowest_empty_state_shares": {"Si": 0.03, "O": 0.27, "Hf": 0.0, "Zr": 0.69, "Na": 0.0}, "threshold_shift_V": -1.64, "largest_force_left_eV_per_angstrom": 0.105, "dopants": {"Na": {"effective_coordination_number": 4.62, "oxygen_bond_angstrom": 2.333, "share_of_its_oxygens_on_Si": 0.2, "share_of_its_oxygens_on_Hf": 0.8}, "Zr": {"effective_coordination_number": 4.96, "oxygen_bond_angstrom": 2.069, "share_of_its_oxygens_on_Si": 0.43, "share_of_its_oxygens_on_Hf": 0.61}}, "Si_O_Si_bridges": 42, "oxygens_on_one_Si": 12, "O_O_bonds": 0}, "structure_from_the_learned_potentials": {"cell_angstrom": [10.5, 10.5, 29.0], "elements": "Si O Si Si Si O O O O Si O O Si O O O O O Si O O Si O O Si Si O Si O Si O O O O Si O O Si O Si O O O Si Si O Si Si Si O Si O O O Si O O O O O O O O Si O O O O O Si O O O Hf Hf Hf Hf Hf Hf O Hf O Hf O O O O O Hf Hf O O O O Hf O O O Hf O O O O O Hf O O O O Hf Hf Hf Hf O O O O O O O O Hf O Hf O O O Hf O O O O Hf O O O O Hf O Hf O O Hf O O O Zr O O Na O Zr O O Zr O O O Zr O Na Zr O O Zr", "tags": "111101100011101111100011001001100010010001111001001111000110010000110111121221211111212122211222211112121211212212112211112112211122112222221222111111111111111111111", "positions_angstrom": [[9.497, 0.868, 11.449], [0.109, 10.228, 11.628], [4.525, 5.543, 11.692], [2.2, 7.252, 9.637], [8.864, 7.868, 6.478], [8.802, 4.287, 13.48], [1.385, 5.954, 10.196], [5.533, 2.681, 6.816], [7.373, 4.471, 6.176], [2.384, 2.802, 9.031], [10.118, 0.16, 17.468], [9.1, 4.09, 10.615], [4.691, 4.16, 14.259], [10.433, 10.126, 8.706], [4.335, 9.63, 10.332], [8.965, 1.215, 9.967], [0.972, 8.451, 13.218], [3.296, 1.647, 9.801], [7.745, 7.513, 9.513], [9.747, 3.645, 5.527], [7.304, 3.575, 8.62], [9.928, 2.061, 5.907], [5.286, 5.116, 13.057], [2.104, 10.042, 15.143], [4.35, 5.27, 8.936], [6.373, 3.944, 7.326], [1.993, 8.407, 10.776], [0.784, 9.171, 7.694], [3.167, 4.187, 8.816], [1.526, 9.376, 11.991], [3.079, 4.797, 11.776], [6.188, 0.344, 5.797], [8.029, 0.079, 7.642], [1.421, 7.861, 8.38], [1.577, 4.626, 11.098], [2.064, 2.247, 7.568], [4.922, 0.519, 8.15], [6.544, 1.375, 12.004], [10.311, 8.581, 6.557], [8.949, 4.845, 6.308], [3.718, 6.763, 9.015], [0.796, 4.454, 12.499], [9.826, 2.213, 12.228], [8.472, 4.569, 9.192], [4.574, 0.627, 9.719], [1.906, 10.106, 7.011], [2.13, 1.106, 6.435], [8.768, 3.468, 12.098], [5.07, 1.144, 6.649], [5.334, 5.141, 7.667], [5.237, 8.41, 10.916], [6.2, 7.989, 9.689], [5.859, 1.189, 10.552], [7.745, 5.919, 9.62], [7.746, 10.481, 6.036], [3.649, 1.097, 5.851], [9.071, 6.394, 5.803], [5.178, 5.0, 10.318], [5.584, 1.004, 13.206], [9.815, 1.931, 7.536], [0.899, 1.515, 5.436], [8.018, 0.368, 12.145], [9.45, 4.824, 7.865], [9.256, 0.728, 8.475], [8.181, 7.773, 7.963], [7.981, 8.925, 5.597], [8.659, 9.478, 19.14], [7.259, 2.82, 12.025], [8.751, 1.072, 5.319], [1.119, 8.769, 14.82], [8.554, 8.101, 10.803], [1.315, 3.288, 10.165], [1.889, 6.663, 20.102], [7.0, 9.159, 23.251], [1.225, 3.748, 17.855], [8.75, 6.575, 22.152], [5.248, 1.323, 22.15], [3.478, 5.628, 19.373], [5.248, 6.572, 22.154], [4.694, 7.801, 15.784], [6.948, 7.075, 19.249], [5.267, 1.27, 19.988], [6.248, 4.249, 17.212], [2.839, 3.656, 19.162], [1.747, 10.454, 23.621], [8.566, 1.47, 20.0], [0.003, 5.166, 21.673], [10.088, 4.888, 18.565], [10.499, 9.162, 23.252], [1.748, 6.573, 22.157], [10.495, 10.415, 21.668], [0.019, 2.454, 18.844], [4.666, 0.068, 15.633], [3.497, 10.41, 21.666], [10.499, 3.909, 23.254], [7.0, 2.436, 21.862], [1.746, 2.76, 23.678], [5.201, 6.423, 20.068], [5.141, 9.197, 17.148], [1.943, 5.704, 17.813], [8.816, 6.841, 20.014], [8.75, 8.01, 23.679], [1.926, 0.781, 19.921], [5.248, 10.452, 23.623], [6.949, 0.057, 19.446], [10.5, 7.692, 21.862], [9.451, 1.894, 15.318], [7.977, 8.528, 14.545], [8.747, 10.452, 23.627], [2.881, 9.253, 19.683], [8.75, 1.324, 22.152], [3.499, 9.159, 23.25], [10.396, 0.344, 19.415], [1.748, 8.013, 23.681], [7.74, 5.17, 16.096], [2.018, 2.006, 17.089], [7.001, 10.409, 21.666], [3.498, 7.685, 21.865], [3.545, 7.824, 18.248], [7.208, 4.958, 18.882], [9.831, 7.587, 17.379], [3.741, 1.823, 18.694], [10.498, 2.443, 21.859], [0.614, 0.942, 15.864], [8.02, 2.954, 17.374], [7.0, 7.686, 21.863], [8.746, 5.201, 23.624], [0.083, 6.89, 19.036], [5.812, 8.928, 19.385], [6.984, 7.782, 17.376], [5.249, 2.76, 23.676], [3.495, 5.158, 21.67], [8.719, 3.475, 19.092], [5.145, 2.6, 17.627], [6.996, 5.16, 21.668], [3.498, 2.436, 21.863], [5.247, 5.201, 23.626], [3.497, 3.908, 23.254], [8.75, 2.76, 23.68], [1.746, 1.325, 22.148], [4.62, 5.419, 17.584], [5.249, 8.011, 23.677], [6.999, 3.907, 23.252], [1.748, 5.202, 23.633], [2.734, 10.304, 12.505], [3.7, 10.332, 18.208], [8.025, 8.841, 12.669], [4.387, 7.157, 11.568], [10.243, 9.505, 15.315], [6.663, 6.851, 15.153], [0.971, 8.944, 19.315], [3.622, 0.739, 14.099], [6.155, 8.813, 12.197], [1.63, 7.439, 15.53], [1.815, 3.805, 14.108], [3.777, 2.914, 13.739], [5.84, 3.685, 15.22], [1.644, 1.872, 14.275], [9.027, 3.866, 15.44], [3.418, 5.024, 14.941], [6.499, 1.426, 15.726], [8.719, 9.089, 16.883], [0.6, 4.134, 15.766], [6.882, 10.389, 17.365], [3.238, 6.657, 16.425]]}, "structure_after_r2SCAN": {"cell_angstrom": [10.5, 10.5, 29.0], "elements": "Si O Si Si Si O O O O Si O O Si O O O O O Si O O Si O O Si Si O Si O Si O O O O Si O O Si O Si O O O Si Si O Si Si Si O Si O O O Si O O O O O O O O Si O O O O O Si O O O Hf Hf Hf Hf Hf Hf O Hf O Hf O O O O O Hf Hf O O O O Hf O O O Hf O O O O O Hf O O O O Hf Hf Hf Hf O O O O O O O O Hf O Hf O O O Hf O O O O Hf O O O O Hf O Hf O O Hf O O O Zr O O Na O Zr O O Zr O O O Zr O Na Zr O O Zr", "tags": "111101100011101111100011001001100010010001111001001111000110010000110111121221211111212122211222211112121211212212112211112112211122112222221222111111111111111111111", "positions_angstrom": [[9.45, 0.886, 11.437], [0.058, 10.239, 11.578], [4.48, 5.586, 11.646], [2.2, 7.235, 9.605], [8.864, 7.868, 6.478], [8.739, 4.382, 13.384], [1.31, 5.964, 10.098], [5.533, 2.681, 6.816], [7.373, 4.471, 6.176], [2.384, 2.802, 9.031], [9.86, 0.035, 17.17], [9.101, 4.082, 10.573], [4.494, 4.085, 14.113], [10.433, 10.126, 8.706], [4.357, 9.657, 10.336], [8.923, 1.22, 9.95], [0.908, 8.361, 13.037], [3.298, 1.655, 9.803], [7.747, 7.526, 9.519], [9.747, 3.645, 5.527], [7.304, 3.575, 8.62], [9.928, 2.061, 5.907], [5.182, 5.116, 13.023], [1.893, 9.996, 15.01], [4.35, 5.27, 8.936], [6.373, 3.944, 7.326], [2.013, 8.41, 10.703], [0.784, 9.171, 7.694], [3.167, 4.187, 8.816], [1.467, 9.357, 11.885], [3.022, 4.883, 11.653], [6.188, 0.344, 5.797], [8.029, 0.079, 7.642], [1.421, 7.861, 8.38], [1.522, 4.656, 11.016], [2.064, 2.247, 7.568], [4.922, 0.519, 8.15], [6.512, 1.39, 11.984], [10.311, 8.581, 6.557], [8.949, 4.845, 6.308], [3.718, 6.763, 9.015], [0.709, 4.507, 12.389], [9.788, 2.236, 12.197], [8.463, 4.581, 9.178], [4.582, 0.645, 9.718], [1.906, 10.106, 7.011], [2.13, 1.106, 6.435], [8.733, 3.493, 12.054], [5.07, 1.144, 6.649], [5.334, 5.141, 7.667], [5.27, 8.444, 10.906], [6.202, 8.004, 9.662], [5.882, 1.218, 10.504], [7.743, 5.931, 9.62], [7.746, 10.481, 6.036], [3.649, 1.097, 5.851], [9.071, 6.394, 5.803], [5.189, 5.017, 10.309], [5.498, 1.03, 13.138], [9.815, 1.931, 7.536], [0.899, 1.515, 5.436], [7.981, 0.385, 12.144], [9.45, 4.824, 7.865], [9.256, 0.728, 8.475], [8.181, 7.773, 7.963], [7.981, 8.925, 5.597], [8.401, 9.409, 18.921], [7.232, 2.833, 11.997], [8.751, 1.072, 5.319], [0.923, 8.738, 14.633], [8.544, 8.119, 10.814], [1.287, 3.286, 10.124], [1.628, 6.637, 19.837], [6.73, 9.097, 22.976], [0.983, 3.672, 17.65], [8.48, 6.513, 21.877], [4.977, 1.262, 21.875], [3.21, 5.567, 19.144], [4.978, 6.511, 21.878], [4.404, 7.759, 15.544], [6.69, 7.023, 19.026], [5.021, 1.211, 19.737], [5.972, 4.199, 17.02], [2.583, 3.59, 18.939], [1.476, 10.392, 23.346], [8.295, 1.411, 19.73], [-0.267, 5.105, 21.398], [9.814, 4.812, 18.279], [10.229, 9.1, 22.977], [1.478, 6.512, 21.882], [10.225, 10.354, 21.393], [-0.268, 2.364, 18.544], [4.468, 0.032, 15.476], [3.226, 10.349, 21.391], [10.229, 3.848, 22.979], [6.729, 2.374, 21.587], [1.476, 2.698, 23.402], [4.933, 6.362, 19.805], [4.895, 9.112, 16.942], [1.671, 5.646, 17.594], [8.573, 6.769, 19.735], [8.48, 7.949, 23.404], [1.647, 0.71, 19.65], [4.978, 10.39, 23.347], [6.701, -0.001, 19.197], [10.229, 7.63, 21.587], [9.211, 1.908, 15.094], [7.714, 8.471, 14.56], [8.476, 10.391, 23.351], [2.6, 9.189, 19.43], [8.48, 1.262, 21.876], [3.229, 9.098, 22.975], [10.114, 0.248, 19.129], [1.478, 7.952, 23.405], [7.429, 5.159, 15.882], [1.77, 1.958, 16.839], [6.73, 10.348, 21.391], [3.228, 7.624, 21.589], [3.288, 7.766, 18.006], [6.951, 4.889, 18.671], [9.577, 7.531, 17.095], [3.485, 1.756, 18.486], [10.228, 2.382, 21.584], [0.35, 0.912, 15.62], [7.75, 2.912, 17.148], [6.729, 7.624, 21.588], [8.475, 5.14, 23.348], [-0.172, 6.83, 18.747], [5.553, 8.874, 19.148], [6.689, 7.701, 17.157], [4.978, 2.698, 23.401], [3.224, 5.097, 21.395], [8.459, 3.418, 18.87], [4.872, 2.55, 17.424], [6.726, 5.098, 21.393], [3.227, 2.375, 21.588], [4.976, 5.139, 23.351], [3.227, 3.846, 22.978], [8.48, 2.699, 23.404], [1.476, 1.264, 21.873], [4.35, 5.363, 17.357], [4.979, 7.949, 23.402], [6.728, 3.846, 22.976], [1.478, 5.141, 23.358], [2.656, 10.293, 12.393], [3.455, 10.268, 17.99], [8.069, 8.858, 12.707], [4.408, 7.204, 11.552], [9.986, 9.499, 14.9], [6.316, 6.782, 14.868], [0.699, 8.879, 19.009], [3.458, 0.738, 13.982], [6.215, 8.842, 12.167], [1.334, 7.396, 15.38], [1.609, 3.746, 14.0], [3.571, 2.886, 13.522], [5.62, 3.541, 15.058], [1.458, 1.81, 14.083], [8.793, 3.885, 15.345], [3.22, 4.95, 14.785], [6.342, 1.367, 15.535], [8.424, 8.996, 16.596], [0.382, 4.097, 15.605], [6.649, 10.312, 17.13], [2.974, 6.61, 16.22]]}, "run_times": ["melt and quench of 2 cells with the learned potential PET-MAD, 64 runs (165 atoms): 2,110 to 6,546 s each on 4 vCPUs (AMD EPYC, Intel Xeon).", "r²SCAN relaxation, 128 runs (165 atoms): 109 to 1,124 s each on 16 vCPUs (AMD EPYC, Intel Xeon).", "HSE06 single point, 4 runs (165 atoms): 453 to 757 s each on 16 vCPUs (AMD EPYC)."]}